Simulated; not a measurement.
{"formula": "Sc3Zr3RhTe2", "space_group": "P-62m", "property": "electric field gradients and quadrupole couplings", "method": {"name": "r²SCAN", "program": "dft", "known_error": "In our tests on 74 crystals, 83 quadrupole couplings of various elements lay typically 10% from the measured ones, and within 25% four times in five, though small ones can be far off."}, "notes": ["The gradients are for atoms at rest. Vzz is the tensor's principal value of largest size. A coupling is the size of eQVzz/h, for the isotope's tabulated quadrupole moment Q (Stone, IAEA, INDC(NDS)-0833, 2021).", "Spin–orbit coupling is left out, which can move the gradients at and beside Te. In our tests it moved some heavy elements' by next to nothing, and Bi's in Bi₂Se₃ by over half."], "caution": "Some of these results are doubtful; see the notes after them.", "values": {"sites": {"Sc": {"Vzz_1e21_V_per_m2": -3.48, "asymmetry": 0.61, "Vzz_axis": "at right angles to c (towards a neighbouring Rh)", "isotope": "45Sc", "quadrupole_coupling_size_MHz": 18.5, "highest_NQR_line_MHz": 3.81}, "Zr": {"Vzz_1e21_V_per_m2": -5.79, "asymmetry": 0.42, "isotope": "91Zr", "quadrupole_coupling_size_MHz": 24.6, "highest_NQR_line_MHz": 7.15}, "Rh": {"Vzz_1e21_V_per_m2": 17.5, "asymmetry": 0.0}, "Te": {"Vzz_1e21_V_per_m2": -10.4, "asymmetry": 0.0}}}, "structure": {"cell": {"a": 7.876, "c": 3.687}, "sites": [["Sc", "3f", 0.3998, 0, 0], ["Zr", "3g", 0.7544, 0, 0.5], ["Rh", "1a", 0, 0, 0], ["Te", "2d", "1/3", "2/3", 0.5]], "relaxed_in": "r²SCAN", "starting_structure": "a calculated one from the Open Quantum Materials Database"}, "ground_state": {"method": "r²SCAN", "program": "dft", "energy_above_hull_meV_per_atom": 34, "magnetic_order": "none"}, "notes_on_the_results": {"notes": ["At Zr, Rh and Te, a coarser mesh of k-points may change the gradient by up to a quarter, or by 0.04 × 10²¹ V/m² where it is small."]}, "run_times": {"this_property": ["r²SCAN single point with electric field gradients (9 atoms, 2,662 k-points): 23 s on 16 vCPUs (AMD EPYC).", "r²SCAN single point with electric field gradients (9 atoms, 1,088 k-points): 39 s on 4 vCPUs (AMD EPYC).", "Together these used 8.7 vCPU-minutes."]}}